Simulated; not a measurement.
{"formula": "Na2SiO3", "space_group": "Cmc2_1", "property": "relaxed structure and ground state", "method": {"name": "r²SCAN+D4", "program": "dft", "in_general": "The crystal is relaxed with density functional theory in a plane-wave PAW code, using r²SCAN+D4, with spin. That is r²SCAN, a meta-GGA functional, with the D4 correction for dispersion forces. DFT starts from a learned potential's guess (PET-MAD or PET-OMat) where that lies near the starting structure, and from the starting structure too where the guess goes far. A few collinear magnetic orders are tried wherever a moment survives, and the relaxation keeps the starting symmetry unless such an order lowers it. All this is at 0 K, for perfectly ordered crystals, without zero-point energy, spin–orbit coupling or a Hubbard U. D4 adds an attraction between pairs of atoms, whose strength goes by their elements, their numbers of neighbours and their estimated charges, and a term for triples. For many elements the pairs' strength can change abruptly with the number of neighbours, which put steps of up to 40 meV per atom in the energies of their measured crystals as we scaled the cells. Such steps turned up with Be, Na, Mg, K, Ca, Cr, Mn, Fe, Co, Ni, Rb, Sr, Tc, Ru, Pd, In, Sn, Cs, Ba, Eu, Re, Os, Tl and Pb, though seldom with some of them. Smaller ones, of up to about 7 meV per atom, also turned up with some of the other elements, most often Mo and W."}, "notes": ["The dispersion term of r²SCAN+D4 can change abruptly with an atom's number of neighbours. As we scaled measured crystals' cells, this put steps of up to 18 meV per atom in the energies of some with Na. We didn't check this crystal or its elements' references for such a step. One could make its cell and energy wrong."], "structure": {"cell": {"a": 10.484, "b": 6.048, "c": 4.781}, "sites": [["Na", "8b", 0.1655, 0.1616, 0], ["Si", "4a", 0, 0.3415, 0.4608], ["O", "4a", 0, 0.4132, 0.1211], ["O", "8b", 0.1302, 0.2111, 0.518]], "relaxed_in": "r²SCAN+D4", "starting_structure": "a measured one from the Crystallography Open Database", "before_relaxation": {"space_group": "Cmc2_1", "cell": {"a": 10.43, "b": 6.02, "c": 4.81}, "sites": [["Na", "8b", 0.166, 0.161, 0], ["Si", "4a", 0, 0.334, 0.437], ["O", "4a", 0, 0.423, 0.105], ["O", "8b", 0.13, 0.214, 0.5]]}}, "values": {"volume_Å3_per_atom": 12.63, "density_g_per_cm3": 2.67, "formation_energy_eV_per_atom": -2.579, "band_gap_eV": 4.68, "least_direct_gap_eV": 4.98, "magnetic_order": "none"}, "measured": ["Measured at an unlisted temperature: a = 10.430 Å, b = 6.020 Å and c = 4.810 Å (Grund and Pizy, Acta Crystallographica 5, 837, 1952; COD 2310858). The relaxed volume is 0.4% larger. In the measured cell, the relaxed fractional coordinates put every atom within 0.07 Å of its measured place."], "notes_on_the_results": {"notes": ["Relaxed Na₂SiO₃: space group Cmc2_1, 12 atoms in the primitive cell, 12.63 Å³ per atom, 2.67 g/cm³", "Neighbours: Na has 5 O at 2.28 to 2.52 Å [distorted NaO₅ trigonal bipyramid]. Si has 4 O (2 at 1.60, 1 at 1.67 and 1 at 1.68 Å) [SiO₄ tetrahedron, angles 102 to 117°]. O1 has 2 Si at 1.67 and 1.68 Å (132° apart) and 2 Na at 2.38 Å. O2 has 1 Si at 1.60 Å and 4 Na at 2.28 to 2.52 Å. The shortest Na–Si distance is 3.01 Å, Si–Si 3.06 Å and Na–Na 3.09 Å.", "Formation energy: −2.579 eV per atom, from bcc Na (space group Im-3m), Si (space group Fd-3m) and O₂ molecules.", "Magnetism: no moments survive from a start with parallel spins.", "Band gap (r²SCAN+D4): 4.68 eV, indirect, from the zone-boundary point k = (0, 0, 0.5) to Γ. The least direct gap is 4.98 eV, at Γ. Here k is in the reciprocal axes of the conventional cell."]}, "run_times": {"this_calculation": ["r²SCAN+D4 single point, 2 runs (12 atoms): 13 s (72 k-points, spin-polarised) and 18 s (252 k-points) on 4 vCPUs (Intel Xeon).", "r²SCAN+D4 relaxation (12 atoms, 72 k-points, 5 steps): 10 s on 4 vCPUs (Intel Xeon).", "r²SCAN+D4 single point with band energies, 2 runs (12 atoms, 72 k-points): 8 s (bands at 8 k-points) and 16 s (bands at 85 k-points) on 4 vCPUs (Intel Xeon).", "Together these used 4.3 vCPU-minutes."]}}